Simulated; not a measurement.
{"formula": "K3AgGe4", "space_group": "Pmmn", "property": "spin–orbit splittings at the band edges", "method": {"name": "r²SCAN with spin–orbit coupling", "program": "dft", "known_error": "In our tests on 11 semiconductors with no atom heavier than tellurium, r²SCAN's split-off energies were typically 5% under the measured ones (in Carrier and Wei, arXiv:cond-mat/0403409), while its gaps are usually too narrow, and its spin splittings have had only one test against measurement (Sakano et al., arXiv:1205.3005)."}, "notes": ["The bands, and so the gap, were made self-consistent with spin–orbit coupling, with no atom moved.", "The crystal has an inversion, which with time reversal keeps every level twofold, so no band's spins are split.", "Coordinates of k are in the reciprocal axes of the conventional cell.", "The remaining notes are on the crystal's structure and ground state.", "In an intermetallic compound, boride, carbide or silicide of a transition metal, the gap in r²SCAN can be too wide as well as too narrow."], "structure": {"origin_choice": 2, "cell": {"a": 6.686, "b": 11.836, "c": 6.186}, "sites": [["K", "2a", 0.25, 0.25, 0.077], ["K", "4e", 0.25, 0.0146, 0.6661], ["Ag", "2b", 0.25, 0.75, 0.8104], ["Ge", "4e", 0.25, 0.6343, 0.1749], ["Ge", "4f", 0.5471, 0.25, 0.5592]], "relaxed_in": "r²SCAN", "starting_structure": "a calculated one from the Alexandria database"}, "values": {"r²SCAN_gap_without_the_coupling_eV": 1.08, "r²SCAN_gap_with_the_coupling_eV": 1.08, "valence_top_at": "zone-boundary point k = (0.5, 0.5, 0.5)", "conduction_bottom_at": "zone-boundary point k = (0.5, 0.5, 0)", "valence_spin_splitting_meV": 0, "valence_spin_splitting_coefficient_α_eV_Å": 0, "conduction_spin_splitting_meV": 0, "conduction_spin_splitting_coefficient_α_eV_Å": 0}, "ground_state": {"method": "r²SCAN", "program": "dft", "energy_above_hull_meV_per_atom": 0, "magnetic_order": "none"}, "notes_on_the_results": {"notes": ["Without the coupling, neither edge is a threefold level that lies clear of the other bands, so no split-off energy is given."]}, "run_times": {"this_property": ["r²SCAN+SOC single point with band energies (16 atoms, 18 k-points, with a search for the band edges over many further k-points): 31 s on 16 vCPUs (Intel Xeon)."]}}